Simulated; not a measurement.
{"formula": "Y5ScIr6", "space_group": "Cmmm", "property": "electric field gradients and quadrupole couplings", "method": {"name": "r²SCAN", "program": "dft", "known_error": "These runs use's own PAW data, which differ from the ground state's."}, "notes": ["The gradients are for atoms at rest. Vzz is the tensor's principal value of largest size. A coupling is the size of eQVzz/h, for the isotope's tabulated quadrupole moment Q (Stone, IAEA, INDC(NDS)-0833, 2021). A site's number counts its element's sites in the structure's order.", "Spin–orbit coupling is left out, which can move the gradients at and beside Ir. In our tests it moved some heavy elements' by next to nothing, and Bi's in Bi₂Se₃ by over half."], "caution": "Some of these results are doubtful; see the notes after them.", "values": {"sites": {"Y1": {"Vzz_1e21_V_per_m2": -3.92, "asymmetry": 0.31}, "Y2": {"Vzz_1e21_V_per_m2": -2.56, "asymmetry": 0.3}, "Y3": {"Vzz_1e21_V_per_m2": -1.74, "asymmetry": 0.05}, "Sc": {"Vzz_1e21_V_per_m2": -0.88, "asymmetry": 0.23, "isotope": "45Sc", "quadrupole_coupling_size_MHz": 4.66, "highest_NQR_line_MHz": 0.992}, "Ir1": {"Vzz_1e21_V_per_m2": 7.23, "asymmetry": 0.79, "Vzz_axis": "along c", "isotope": "191Ir", "quadrupole_coupling_size_MHz": 143, "highest_NQR_line_MHz": 78.5}, "Ir2": {"Vzz_1e21_V_per_m2": 7.24, "asymmetry": 0.45, "Vzz_axis": "at 63° to its shortest bond (to Sc)", "isotope": "191Ir", "quadrupole_coupling_size_MHz": 143, "highest_NQR_line_MHz": 73.8}}}, "structure": {"cell": {"a": 4.714, "b": 14.157, "c": 6.962}, "sites": [["Y", "2a", 0, 0, 0], ["Y", "4i", 0, 0.3336, 0], ["Y", "4j", 0, 0.3345, 0.5], ["Sc", "2d", 0, 0, 0.5], ["Ir", "4l", 0, 0.5, 0.2603], ["Ir", "8n", 0, 0.1631, 0.2553]], "relaxed_in": "r²SCAN", "starting_structure": "a calculated one from the Alexandria database"}, "ground_state": {"method": "r²SCAN", "program": "dft", "energy_above_hull_meV_per_atom": 24, "magnetic_order": "none"}, "notes_on_the_results": {"notes": ["At Ir1, a coarser mesh of k-points changes the gradient by 9%.", "At Ir2, a coarser mesh of k-points changes the gradient by 9%.", "By Löwdin's projections in the DFT code, Ir1's d orbitals hold 8.14 electrons, and dxy + dx²−y² − (dxz + dyz)/2 − dz² is −0.05, with z along the axis of Vzz; Ir2's d orbitals hold 8.14 electrons, and dxy + dx²−y² − (dxz + dyz)/2 − dz² is −0.05, with z along the axis of Vzz. These counts move charge from anions to cations, so they compare only between sites with like neighbours, and to about 0.03 electron. A positive imbalance makes Vzz more positive, but uneven p orbitals, which aren't counted, often outweigh it.", "The gradient at Ir1 and Ir2 is less sure than the known error says.", "At Y1, Y2, Y3 and Sc, a coarser mesh of k-points may change the gradient by up to a quarter, or by 0.04 × 10²¹ V/m² where it is small.", "The remaining notes are on the crystal's structure and ground state.", "The crystal's relaxation began in space group P2/m with 12 atoms in the primitive cell, and ended within 0.03 Å of the higher symmetry of space group Cmmm."]}, "run_times": {"this_property": ["r²SCAN single point with electric field gradients (12 atoms, 840 k-points): 58 s on 16 vCPUs (Intel Xeon).", "r²SCAN single point with electric field gradients on a coarser k-mesh as a check (12 atoms, 400 k-points): 2.0 min on 4 vCPUs (Intel Xeon).", "r²SCAN single point (12 atoms, 384 k-points): 40 s on 16 vCPUs (Intel Xeon).", "Together these used 34 vCPU-minutes."]}}